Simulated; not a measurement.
{"formula": "NaCeP2Se6", "space_group": "P2_1/c", "property": "relaxed structure and ground state", "method": {"name": "AM05", "program": "VASP 6.6.1", "in_general": "The crystal is relaxed with density functional theory in VASP, a plane-wave PAW code, using AM05, a GGA functional, with spin. DFT starts from a learned potential's guess (PET-MAD or PET-OMat) where that lies near the starting structure, and from the starting structure too where the guess goes far. A few collinear magnetic orders are tried wherever a moment survives, and the relaxation keeps the starting symmetry unless such an order lowers it. All this is at 0 K, for perfectly ordered crystals, without zero-point energy, spin–orbit coupling, a Hubbard U or long-range dispersion forces. VASP gives the energies, forces and stresses, and our own optimiser moves the atoms and the cell, with the stress corrected for the finite cutoff.", "caveats": ["The ground state's runs didn't search the filling of the open d or f shell, so a state of lower energy, perhaps with a gap, may have been missed."]}, "notes": ["Ce's 4f electrons are in the valence. Functionals often place such levels poorly, and we haven't tested AM05 on them."], "caution": "Some of these results are doubtful; see the notes after them.", "values": {"volume_Å3_per_atom": 25.57, "density_g_per_cm3": 4.54, "formation_energy_eV_per_atom": -0.732, "band_gap_eV": 0.0, "magnetic_order": "ferromagnetic", "net_spin_moment_μB_per_formula_unit": 1.0, "largest_atomic_spin_moment_μB": 0.95}, "structure": {"cell": {"a": 12.336, "b": 7.732, "c": 11.625, "beta": 112.72}, "sites": [["Na", "4e", 0.1481, 0.1072, 0.3632], ["Ce", "4e", 0.3453, 0.6062, 0.5846], ["P", "4e", 0.2005, 0.6146, 0.2422], ["P", "4e", 0.3248, 0.0962, 0.7436], ["Se", "4e", 0.1007, 0.5063, 0.3445], ["Se", "4e", 0.1204, 0.706, 0.0492], ["Se", "4e", 0.2117, 0.2095, 0.1172], ["Se", "4e", 0.3172, 0.6791, 0.85], ["Se", "4e", 0.4116, 0.1923, 0.9359], ["Se", "4e", 0.4532, 0.535, 0.1823]], "relaxed_in": "AM05", "starting_structure": "a measured one from the Crystallography Open Database", "before_relaxation": {"space_group": "P2_1/c", "cell": {"a": 12.142, "b": 7.698, "c": 11.74, "beta": 111.55}, "sites": [["Na", "4e", 0.1402, 0.1071, 0.3767], ["Ce", "4e", 0.3431, 0.6059, 0.5885], ["P", "4e", 0.1934, 0.6123, 0.249], ["P", "4e", 0.3186, 0.0991, 0.7478], ["Se", "4e", 0.0863, 0.5017, 0.3432], ["Se", "4e", 0.1132, 0.7015, 0.0594], ["Se", "4e", 0.2031, 0.2074, 0.1269], ["Se", "4e", 0.3101, 0.6794, 0.8541], ["Se", "4e", 0.4062, 0.1951, 0.9365], ["Se", "4e", 0.4485, 0.5257, 0.182]]}}, "measured": ["Measured at an unlisted temperature: a = 12.142 Å, b = 7.698 Å, c = 11.740 Å and β = 111.55° (Aitken et al., Inorganic Chemistry, 2001; COD 4317421). The relaxed volume is 0.2% larger. In the measured cell, the relaxed fractional coordinates put every atom within 0.22 Å of its measured place."], "notes_on_the_results": {"notes": ["Relaxed NaCeP₂Se₆: space group P2_1/c, 40 atoms in the primitive cell, 25.57 Å³ per atom, 4.54 g/cm³", "Neighbours: Na has 7 Se at 3.09 to 3.40 Å [1 more Se at 3.90 Å]. Ce has 9 Se at 3.01 to 3.31 Å. P1 and P2 have 3 Se at 2.18 to 2.22 Å and 1 P at 2.23 Å. Se1 and Se3 have 1 P at 2.18 to 2.19 Å, 2 Na at 3.09 to 3.34 Å and 1 Ce at 3.05 to 3.31 Å. Se2 has 1 P at 2.19 Å, 1 Ce at 3.01 Å and 1 Na at 3.35 Å. Se4 and Se5 have 1 P at 2.19 to 2.20 Å, 1 Na at 3.09 to 3.40 Å and 2 Ce at 3.10 to 3.28 Å. Se6 has 1 P at 2.22 Å and 2 Ce at 3.08 and 3.10 Å. The shortest Ce–P distance is 3.68 Å and Na–P 3.78 Å.", "Formation energy: −0.732 eV per atom, from bcc Na (space group Im-3m), fcc Ce (space group Fm-3m), black P (space group Cmce; measured enthalpies usually start from red P or else from white P, which lies higher) and trigonal Se (space group P3_121).", "Magnetism: undecided, since the lowest states are too close to rank with confidence. One has opposed spins and no net moment, and the results here are for another, which is ferromagnetic, with a net moment of 1.00 μB per formula unit (μ₀M = 0.046 T). The pairs that Se bridges at over 140° are Ce–Se–Ce at 6.22 Å (155°). The moments within atomic spheres, whose radii are about 0.4 of each atom's shortest bond and so grow with it, are Ce 0.95 μB.", "This is the lowest state found from eight collinear starts. On the structure relaxed from parallel spins, rougher runs with fewer k-points give the states these energies in meV per Ce, by the share of Ce–Ce pairs that are opposed: parallel, 0; none at 5.19 Å, none at 5.74 Å, none at 6.22 Å and all at 8.14 Å, +0.1; none at 5.19 Å, half at 5.74 Å, half at 6.22 Å and none at 8.14 Å, +6.5; none at 5.19 Å, all at 5.74 Å, all at 6.22 Å and all at 8.14 Å, +9.8. With the full k-points, and relaxed only where that promised a gain, the best other state lies 0.2 meV per Ce higher. The list leaves out further states, from +10.0 up.", "Band gap (AM05): none, or under 0.05 eV. Its Fermi level lies less than 0.1 eV above a gap of about 1.4 eV, with 4 electrons between them for every 40 atoms. The density of states at the Fermi level, averaged over about 0.1 eV, is 1.43 per eV per atom. Its spin polarisation is 100%, in favour of the majority spin. It is a half-metal: the minority spin has a gap of 1.85 eV, with the Fermi level 1.43 eV above the gap's lower edge."]}, "run_times": {"this_calculation": ["The learned potential PET-MAD, first guess at the structure, which DFT may not use (40 atoms): 13 s on 4 vCPUs (Intel Xeon).", "VASP, AM05 single point, 13 runs: from 3.5 min (40 atoms, 24 k-points, light settings) to 2.7 h (80 atoms, 24 k-points, spin-polarised) on 32 vCPUs, summing to 9.3 h.", "The learned potential PET-OMat, finite-difference Hessian to precondition DFT's relaxation (40 atoms): 14 s on 4 vCPUs (AMD EPYC).", "VASP, AM05 relaxation (40 atoms, 24 k-points, spin-polarised, 8 steps): 2.5 h on 32 vCPUs (Intel Xeon).", "VASP, AM05 single point with band energies (40 atoms, 48 k-points, bands at 128 k-points, spin-polarised): 66 min on 32 vCPUs (Intel Xeon).", "Together these used 414 vCPU-hours."]}}